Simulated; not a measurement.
{"formula": "YFe2Al", "space_group": "Pmma", "property": "Bader charges", "method": {"name": "r²SCAN, with Bader's analysis of the density", "program": "our DFT code", "known_error": "In our tests on over 100 crystals, our DFT code's and VASP's mean charges of an element differed by 0.01 e in the median, and by about 0.3 e at most, in perchlorates, where our DFT code's match a calculation with all the electrons."}, "notes": ["Sites are numbered by element in the order of the structure's list, and are given only where an element's atoms differ by 0.05 e or more.", "A Bader charge is not an oxidation state: in a salt it's usually smaller, and in an alloy it also counts how the atoms share the space.", "Our own script averages the atoms' charges, and gives any maximum of the density on a bond between two like atoms of a non-metal or metalloid to those atoms.", "Electrons between the atoms, as in an electride, count as an atom's unless the density has a maximum there.", "The remaining notes are on the crystal's structure and ground state.", "r²SCAN puts the magnetic metals Cr, Fe and Co too low in energy beside many of their compounds, so one that has been made can seem unstable, most of all where that element is among its competing phases.", "r²SCAN can give a metal moments that are too large, or that the real one lacks, and can choose the wrong order."], "caution": "The crystal's structure or ground state is in some doubt; see the notes after the results.", "structure": {"cell": {"a": 5.029, "b": 3.969, "c": 6.954}, "sites": [["Y", "2e", 0.25, 0, 0.3142], ["Fe", "2b", 0, 0.5, 0], ["Fe", "2e", 0.25, 0, 0.9047], ["Al", "2f", 0.25, 0.5, 0.6715]], "relaxed_in": "r²SCAN", "starting_structure": "a calculated one, made by putting other elements into a structure from the Materials Project or the Crystallography Open Database and relaxing it with the learned potential PET-OMat"}, "values": {"mean_charges_e": {"Y": 1.53, "Fe": -0.67, "Al": -0.19}, "charges_of_unlike_sites_e": {"Fe1": -0.52, "Fe2": -0.82}, "mean_basin_volumes_Å3": {"Y": 16.4, "Fe": 16.0, "Al": 21.0}}, "ground_state": {"method": "r²SCAN", "program": "our DFT code", "energy_above_hull_meV_per_atom": 3, "magnetic_order": "ferromagnetic", "kind_of_order_is_decided_in_this_method": false}, "notes_on_the_results": {"notes": ["The remaining notes are on the crystal's structure and ground state.", "The magnetic order is undecided, since the lowest states are too close to rank with confidence."]}, "run_times": {"this_property": ["Our DFT code, r²SCAN single point with Bader charges (8 atoms, 660 k-points, spin-polarised): 31 s on 16 vCPUs (AMD EPYC)."]}}